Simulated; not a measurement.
{"formula": "Li4VTe3O12", "space_group": "P2", "property": "effective masses", "method": {"name": "r²SCAN without spin–orbit coupling or phonons, as the bare bands' conductivity masses, averaged over each edge's carriers at 300 K", "program": "The DFT code and BoltzTraP2 26.3.1"}, "notes": ["A carrier's mass is the harmonic mean over directions.", "The distance to the next band is the least at one k-point, among the states within 0.1 eV of the edge.", "The moments are held in their order, which a real crystal may have lost at 300 K. Another order, even of nearly the same energy, can halve or double a heavy mass.", "Values are capped at 50 mₑ. A heavier mass is only rough, and the interpolation's noise can make it far too light.", "The remaining notes are on the crystal's structure and ground state.", "r²SCAN can choose the wrong magnetic order, or give one to a crystal that really has none."], "caution": "Some of these results are doubtful; see the notes after them.", "values": {"electron_mass_mₑ": 12, "electron_masses_by_direction_mₑ": {"at 5° from the normal to the ab plane": 4.5, "at 5° from a": 31, "along b": "over 50"}, "electron_density_of_states_mass_mₑ": 9.5, "effective_density_of_conduction_states_at_300_K_per_cm3": 7.3e+20, "distance_to_the_next_conduction_band_of_its_spin_eV": 0.13, "hole_mass_mₑ": 22, "hole_masses_by_direction_mₑ": {"at 5° from [10−1]": 10, "along b": 37, "at 6° from [101]": "over 50"}, "hole_density_of_states_mass_mₑ": 14, "effective_density_of_valence_states_at_300_K_per_cm3": 1.3e+21, "distance_to_the_next_valence_band_of_its_spin_eV": 0.42}, "structure": {"cell": {"a": 4.961, "b": 8.752, "c": 5.117, "beta": 94.59}, "sites": [["Li", "1a", 0, 0, 0], ["Li", "1b", 0, 0.3951, 0.5], ["Li", "1c", 0.5, 0.8191, 0], ["Li", "1d", 0.5, 0.5265, 0.5], ["V", "1a", 0, 0.5885, 0], ["Te", "1b", 0, 0.7659, 0.5], ["Te", "1c", 0.5, 0.2943, 0], ["Te", "1d", 0.5, 0.0922, 0.5], ["O", "2e", 0.1947, 0.5963, 0.6845], ["O", "2e", 0.2152, 0.7396, 0.2001], ["O", "2e", 0.2102, 0.9121, 0.6977], ["O", "2e", 0.265, 0.4406, 0.1418], ["O", "2e", 0.282, 0.1357, 0.1454], ["O", "2e", 0.294, 0.2677, 0.6627]], "relaxed_in": "r²SCAN", "starting_structure": "a calculated one from the Alexandria database"}, "ground_state": {"method": "r²SCAN", "program": "dft", "energy_above_hull_meV_per_atom": 71, "magnetic_order": "antiferromagnetic"}, "notes_on_the_results": {"notes": ["Electrons: 4.53 mₑ at 5° from the normal to the ab plane, 30.9 at 5° from a and 490 along b, with a harmonic mean of 11.8. Their density-of-states mass, with all bands and valleys, is 9.50 mₑ. At the edge's own wavevector, the next band of its spin lies 0.24 eV higher. Among the states within 0.1 eV of the edge, that vertical distance falls to about 0.13 eV.", "Holes: 10.1 mₑ at 5° from [10−1], 37.3 along b and 93 at 6° from [101], with a harmonic mean of 22.0. Their density-of-states mass, with all bands and valleys, is 13.9 mₑ. At the edge's own wavevector, the next band of its spin lies 0.64 eV lower. Among the states within 0.1 eV of the edge, that vertical distance falls to about 0.42 eV.", "The gap of these bands, 0.80 eV, is well under HSE06's, 2.35, but HSE06 can overstate the gaps of such compounds, so either may be the nearer.", "The magnetic cell is twice as large as the crystal's primitive cell. That folds the bands, so the next band can be the same one, brought from another wavevector.", "The remaining notes are on the crystal's structure and ground state.", "Another structure of this formula, one from the Materials Project in space group P1, lies 6 meV per atom below the crystal.", "Without a U, the gap in r²SCAN of a compound with moments on an open d shell can be several times too narrow."], "on_the_method": {"known_error": "We have no test on magnets or on bands as narrow as its electrons' and holes', whose masses depend strongly on the functional, and whose real carriers often hop as small polarons."}}, "run_times": {"this_property": ["r²SCAN single point with band energies, 5 runs (40 atoms, 90 k-points, spin-polarised): from 77 s (bands at 1 k-point) to 8.1 min (bands at 320 k-points) on 16 vCPUs (Intel Xeon), summing to 21 min.", "BoltzTraP2, band interpolation and Boltzmann transport (40 atoms, 8 bands, 208 irreducible k-points): 3 s on 4 vCPUs (AMD EPYC).", "Together these used 5.5 vCPU-hours."]}}